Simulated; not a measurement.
{"formula": "Pr3WO6(BO3)", "space_group": "P6_3", "property": "band gap under pressure", "method": {"name": "r²SCAN, from cells of slightly less and more volume with the shape and atoms relaxed, at 0 K", "program": "our DFT code", "known_error": "In our tests of r²SCAN on nine mostly stiff crystals without moments, the gap's dE/d ln V was on average 1.0 eV from the measured one and its dE/dP 7 meV per GPa, though a soft crystal's error per GPa can be many times that; none of those tests used our PAW files with 4f in the core."}, "notes": ["The slopes leave out spin–orbit coupling, which can change them.", "The remaining notes are on the crystal's structure and ground state.", "Pr is calculated as trivalent, with its 4f electrons held in the core, so their moment and levels are left out. Its PAW file is pslibrary's, regenerated with an added f projector that was set by agreement with VASP.", "Pr's filled 4f level can really lie above the anions' bands, and narrow the gap greatly.", "The gap in r²SCAN is usually too narrow, unless a real 4f level lies inside it.", "The ground state's values with spin–orbit coupling are our DFT code's without it, plus the changes that VASP finds in r²SCAN, since our DFT code can't add it with our PAW files that hold 4f electrons in the core."], "caution": "Some of these results are doubtful; see the notes after them.", "structure": {"cell": {"a": 8.774, "c": 5.578}, "sites": [["Pr", "6c", 0.0842, 0.3592, 0], ["W", "2b", "1/3", "2/3", 0.459], ["B", "2a", 0, 0, 0.3431], ["O", "6c", 0.0449, 0.1741, 0.3508], ["O", "6c", 0.1402, 0.6213, 0.2352], ["O", "6c", 0.2013, 0.7285, 0.6604]], "relaxed_in": "r²SCAN", "starting_structure": "a calculated one from the Materials Project"}, "values": {"gap_slope_with_pressure_meV_per_GPa": null, "gap_slope_with_log_volume_eV": null, "least_direct_gap_slope_with_log_volume_eV": null, "hydrostatic_bulk_modulus_GPa": 129}, "ground_state": {"method": "r²SCAN", "program": "our DFT code", "energy_above_hull_meV_per_atom": 0, "band_gap_eV": 3.81, "band_gap_with_spin_orbit_eV": 3.75, "magnetic_order_without_4f_moments": "none"}, "notes_on_the_results": {"notes": ["With 2% less and more volume (steps of 0.02 in ln V), and the shape and atoms relaxed, the pressure changes by +2.63 and −2.51 GPa, which is a bulk modulus of 129 GPa. Each 1% of volume changes a by 0.31% and c by 0.37%.", "The r²SCAN gap changes by −3 meV when squeezed and by −12 meV when stretched. Those make no single slope. The squeezed side alone gives a dE/d ln V of 0.17 eV and the stretched side −0.61, and neither counts as a result.", "The least direct gap changes by −8 meV when squeezed and by −7 meV when stretched. Those make no single slope. The squeezed side alone gives a dE/d ln V of 0.39 eV and the stretched side −0.37, and neither counts as a result."]}, "run_times": {"this_property": ["Our DFT code, r²SCAN relaxation in a fixed cell, 7 runs (28 atoms, 175 k-points): from 24 s (4 steps) to 42 s (6 steps) on 16 vCPUs (AMD EPYC), summing to 3.8 min.", "Our DFT code, r²SCAN single point with band energies, 3 runs (28 atoms, 36 k-points): from 11 s (bands at 30 k-points) to 19 s (bands at 34 k-points) on 16 vCPUs (AMD EPYC), summing to 45 s.", "Together these used 73 vCPU-minutes."]}}